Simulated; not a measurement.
{"formula": "RbBeCl3", "space_group": "C2/m", "property": "band gap", "method": {"name": "HSE06, without phonons or spin–orbit coupling, but for the values that name the coupling", "program": "dft"}, "notes": ["HSE06's band edges were sought on its k-mesh, at points where the ground state's bands lie at or near their edges, and where its own levels pointed to a narrower gap. So a place that symmetry doesn't fix is usually taken from those bands, and is only rough.", "Coordinates of k are in the reciprocal axes of the conventional cell."], "values": {"band_gap_eV": 7.26, "gap_type": "indirect", "valence_top_at": "near k = (0, 0.4, 0.5)", "conduction_bottom_at": "Γ", "least_direct_gap_eV": 7.34, "least_direct_gap_at": "Γ", "band_gap_with_spin_orbit_eV": 7.26}, "structure": {"cell": {"a": 10.806, "b": 8.805, "c": 5.244, "beta": 91.04}, "sites": [["Rb", "4i", 0.1772, 0, 0.7249], ["Be", "4g", 0, 0.3435, 0], ["Cl", "4i", 0.3981, 0, 0.2066], ["Cl", "8j", 0.1088, 0.2191, 0.2242]], "relaxed_in": "r²SCAN+rVV10", "starting_structure": "a calculated one from the Open Quantum Materials Database"}, "ground_state": {"method": "r²SCAN+rVV10", "program": "dft", "energy_above_hull_meV_per_atom": 0, "band_gap_eV": 6.52, "magnetic_order": "none"}, "notes_on_the_results": {"notes": ["Spin–orbit coupling doesn't change the gap in r²SCAN on this structure, and so is taken not to change HSE06's."], "on_the_method": {"known_error": "In our tests on 19 halides to which it gave over 6 eV, HSE06 was 2 eV narrower than the measured gap on average."}}, "run_times": {"this_property": ["HSE06 single point with band energies (10 atoms, 36 k-points, bands at 5 k-points): 12 s on 16 vCPUs (Intel Xeon).", "r²SCAN single point, 2 runs (10 atoms): 6 s (48 k-points) and 10 s (147 k-points) on 4 vCPUs (Intel Xeon).", "r²SCAN single point with band energies (10 atoms, 48 k-points, bands at 92 k-points): 8 s on 16 vCPUs (Intel Xeon).", "r²SCAN single point with band energies (10 atoms, 48 k-points, bands at 24 k-points): 9 s on 4 vCPUs (Intel Xeon).", "r²SCAN+SOC single point with band energies (10 atoms, 48 k-points, with a search for the band edges over many further k-points): 18 s on 16 vCPUs (Intel Xeon).", "Together these used 12 vCPU-minutes.", "Of these, the runs added for a study of the band edges with spin–orbit coupling (methods run: r²SCAN, r²SCAN+SOC) used 8.6 vCPU-minutes.", "A calculation may also rest on runs that weren't added for it."]}}